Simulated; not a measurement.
{"formula": "K2CuAuBr6", "space_group": "I4/mmm", "property": "refractive index and optical absorption", "method": {"name": "r²SCAN+rVV10 by independent particles, moved to HSE06's gap, without excitons, local fields, phonons or spin–orbit coupling", "program": "dft"}, "notes": ["If this gap lies between the filled and the empty d levels of Au and Cu, HSE06 may overstate it, since in pyrite it sets such levels over 1 eV farther apart than GW does (Zhang and Jiang, 2021, Front. Chem. 9, 747972). The onsets would then be too high, and the index too low.", "Coordinates of k are in the reciprocal axes of the conventional cell.", "The remaining notes are on the crystal's structure and ground state.", "r²SCAN binds monovalent Cu in halides too weakly against divalent Cu and the metal, by 0.3 to 0.5 eV for each Cu atom in our tests against measurement. So it makes the real CuCl, CuBr and CuI unstable, and halides with less Cu too stable.", "r²SCAN+rVV10 puts Cu's and Ag's filled d levels too high, so such a compound's gap is typically 1 to 2 eV too narrow, and can close."], "caution": "Some of these results are doubtful; see the notes after them.", "values": {"refractive_index_at_long_wavelengths": 3.53, "electronic_permittivity": 13.4, "refractive_index_at_589_nm": 1.5, "refractive_index_at_589_nm_by_polarisation": {"across c": 0.88, "along c": 2.73}, "birefringence_at_long_wavelengths": 2.058, "birefringence_at_589_nm": 1.845, "abbe_number": null, "onset_of_direct_absorption_at_1_per_μm_eV": 0.69, "onset_above_band_gap_eV": 0.09, "onset_of_direct_absorption_at_10_per_μm_eV": 0.77, "direct_absorption_at_589_nm_per_μm": 35, "efficiency_of_an_ideal_solar_cell_0.5_μm_thick_by_direct_absorption_percent": 18.8}, "structure": {"cell": {"a": 7.371, "c": 10.888}, "sites": [["K", "4d", 0, 0.5, 0.25], ["Cu", "2a", 0, 0, 0], ["Au", "2b", 0, 0, 0.5], ["Br", "4e", 0, 0, 0.2135], ["Br", "8h", 0.2604, 0.2604, 0]], "relaxed_in": "r²SCAN+rVV10", "starting_structure": "a calculated one from the Open Quantum Materials Database"}, "ground_state": {"method": "r²SCAN+rVV10", "program": "dft", "energy_above_hull_meV_per_atom": 22, "magnetic_order": "none"}, "notes_on_the_results": {"notes": ["The shift to HSE06's gap, of 0.40 eV, is probably set by d or f levels. It would then be false for the other transitions, and this spectrum far from the real one.", "Every transition is moved up by 0.40 eV, which makes the least direct gap 0.69 eV, as in HSE06. The band gap in HSE06 is 0.61 eV, and without phonons nothing is absorbed between the two.", "The transition across r²SCAN+rVV10's least direct gap, at a point near k = (0.44, 0, 0), is allowed: its Kane energy 2|p|²/m is 2.03 eV, as a mean over polarisations (3.0 across c and 0.00 along c).", "Some polarisation reaches 1 per μm at 0.69 eV, and at 1.11 eV all of them do, a spread of 0.42 eV. By axis, it is first reached at 0.69 eV across c and 1.11 eV along c.", "Up to 8 eV, the mean ε₂, smoothed by 0.1 eV, has peaks of 16 at 0.9 eV, 18 at 1.5 eV, 1.6 at 3.2 eV and 2.7 at 4.9 eV.", "Light of 589 nm lies above the direct gap, so the index there is the real part of a complex one, which we haven't tested and which can change fast with the wavelength. The mean index doesn't rise from 656 nm to 486, where it is 1.61 and 0.99, so it has no Abbe number.", "The mean indices, the absorption, its onsets and the efficiency are from n and k averaged over the three principal polarisations, whose permittivities are the eigenvalues of the complex tensor. The electronic permittivity is the mean of those eigenvalues in the static limit, and so needn't be the mean index squared. At 589 nm the three polarisations have indices of 0.88, 0.88 and 2.73, and coefficients 4πk/λ of 47, 47 and 12 per μm. Where the polarisations differ much, a real film or powder can be far from their mean, depending on its grains' size and orientation. Strong transitions at lower photon energies push at least one polarisation's ε₁ near or below zero there. Local fields and those transitions' lifetimes would move and weaken that resonance, so the values at this wavelength are only rough.", "Sunlight (AM1.5G) offers 62.0 mA/cm² above the band gap of 0.61 eV, of which a film 500 nm thick on a mirror, with no reflection at its front, absorbs 60.8 by direct transitions. With only the radiative loss of a perfect absorber with that gap, a film's efficiency would be 18.8%. That is as uncertain as the absorption near the edge.", "The shift exceeds the gap that it corrects, so the strength of the absorption near the edge is uncertain. If p, d or f levels of Au form a band edge, spin–orbit coupling mixes them, which can shrink the spread between polarisations.", "Where absorption is strong near so narrow a direct gap, a small error in that gap changes the index greatly, even at long wavelengths. So the index, the permittivity and any birefringence may be far off.", "The onsets share the error of HSE06's gap. In our one test on a compound with trivalent Cu, Ag or Au, the mixed-valent AgO, HSE06's gap was a few tenths of an eV narrower than the measured one. But that measurement is probably of its wider, direct gap, so the test may show no error. HSE06 often overstates other metals' gaps between d levels."], "on_the_method": {"known_error": "In our test on pyrite, in which so large a shift was set by d levels, this method put the edge of absorption over 1 eV too high."}}, "run_times": {"this_property": ["HSE06 single point with band energies, 3 runs (10 atoms, 75 k-points): from 13 s (bands at 4 k-points) to 34 s (bands at 12 k-points) on 16 vCPUs (AMD EPYC), summing to 64 s.", "HSE06 single point (10 atoms, 75 k-points): 24 s on 16 vCPUs (Intel Xeon).", "r²SCAN+rVV10 single point with independent-particle optics (10 atoms, 5×5×5 k-mesh, 102 bands, k·p interpolation between the k-points): 56 s on 4 vCPUs (AMD EPYC).", "r²SCAN+rVV10 single point with independent-particle optics (10 atoms, 5×5×5 k-mesh, 1 k-point for the optics, 14 empty bands): 30 s on 4 vCPUs (AMD EPYC).", "Together these used 29 vCPU-minutes."]}}